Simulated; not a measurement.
{"formula": "As2Te2.667Se0.333", "space_group": "C2/m", "property": "random alloy", "of": {"alloy": "As2(Te1-xSex)3", "x": 0.111}, "method": {"name": "r²SCAN+rVV10 on a special quasirandom cell of 90 atoms, at 0 K and without the entropy of mixing; the gap is HSE06's without spin–orbit coupling, self-consistent on one k-point, plus what a dense mesh adds in the end members, and with degenerate band edges averaged", "program": "The DFT code, and icet 4.0 for the arrangement", "known_error": "In our tests on 27 semiconductors to which it gave under 1 eV, HSE06 missed the measured gap by 0.2 eV on average; in 15 alloys, mostly of tetrahedral semiconductors, its bowing was 0.2 eV off on average."}, "notes": ["A point with no name holds a band edge of an end member, and in the alloy may lie on a valley's slope.", "The gap with spin–orbit coupling is HSE06's, less the 0.04 eV that the coupling takes from the end members' gaps in r²SCAN+rVV10, in proportion.", "Se is spread evenly over 3 kinds of site, though real atoms may prefer one.", "The formation energy is relative to grey As, trigonal Te and trigonal Se.", "Coordinates of k are in the reciprocal axes of the conventional cell."], "values": {"band_gap_eV": 0.78, "band_gap_with_spin_orbit_eV": 0.74, "gap_type": "indirect", "valence_top_at": "near k = (1, 0.19, 0)", "conduction_bottom_at": "zone-boundary point k = (1, 0, −0.5)", "least_direct_gap_eV": 0.9, "gaps_to_the_conduction_edge_at_other_points_eV": {"near k = (0.62, 0, −0.49)": 0.83, "near k = (0.03, 0, 0.31)": 0.83, "zone-boundary point k = (1, 0, 0)": 0.91, "near k = (0.26, 0, −0.47)": 0.92}, "bowing_at_this_x_eV": 0.19, "end_members_gaps_in_this_structure_eV": {"As2Te3": 0.76, "As2Se3": 1.07}, "mixing_energy_meV_per_atom": 3.1, "interaction_parameter_eV_per_shared_site": 0.052, "formation_energy_eV_per_atom": -0.017, "density_g_per_cm3": 5.95, "volume_Å3_per_atom": 28.81, "volume_above_vegards_law_percent": 0.4}, "structure": {"cell": {"a": 14.547, "b": 3.988, "c": 9.965, "beta": 94.55}, "sites": [["As", "4i", 0.1184, 0, 0.4382], ["As", "4i", 0.2949, 0, 0.859], [{"Te": 0.889, "Se": 0.111}, "4i", 0.1288, 0, 0.9689], [{"Te": 0.889, "Se": 0.111}, "4i", 0.2781, 0, 0.335], [{"Te": 0.889, "Se": 0.111}, "4i", 0.4646, 0, 0.7107]], "relaxed_in": "r²SCAN+rVV10", "starting_structure": "one between the relaxed As2Te3 and As2Se3, both begun in the structure of As2Te3, which is a measured one from the Crystallography Open Database"}, "ground_state": {"method": "r²SCAN+rVV10", "program": "dft", "energy_above_hull_meV_per_atom": 5}, "notes_on_the_results": {"notes": ["The structure is the supercell's average, in As2Te3's symmetry, and the atoms lie up to 0.20 Å from its sites. A learned potential took the relaxation's first steps, and DFT finished it."]}, "run_times": {"this_property": ["r²SCAN+rVV10 single point, 3 runs (10 atoms): from 8 s (36 k-points, spin-polarised) to 34 s (40 k-points, spin-polarised) on 4 vCPUs, summing to 59 s.", "r²SCAN+rVV10 relaxation, 2 runs (10 atoms): 13 s (120 k-points, 6 steps) and 37 s (81 k-points, 10 steps) on 16 vCPUs (AMD EPYC).", "r²SCAN+rVV10 relaxation (10 atoms, 40 k-points, 7 steps): 20 s on 4 vCPUs (Intel Xeon Gold 6455B).", "r²SCAN+rVV10 single point with band energies, 4 runs (10 atoms, 96 k-points): from 14 s (bands at 26 k-points) to 33 s (bands at 70 k-points) on 4 vCPUs, summing to 92 s.", "r²SCAN+rVV10+SOC single point with band energies, 2 runs (10 atoms, 48 k-points): 3 s (bands at 14 k-points) and 4 s (with a search for the band edges over many further k-points) on one H100 GPU.", "The learned potential PET-MAD, first guess at the structure, which DFT may not use (10 atoms): 13 s on 4 vCPUs (AMD EPYC).", "r²SCAN+rVV10 single point, 4 runs (10 atoms): from 12 s (72 k-points) to 20 s (40 k-points, spin-polarised) on 4 vCPUs (AMD EPYC), summing to 65 s.", "r²SCAN+rVV10 relaxation, 5 runs: from 9 s (10 atoms, 160 k-points, 2 steps) to 5.1 min (90 atoms, 2×2×2 k-mesh, 9 steps) on 16 vCPUs (AMD EPYC), summing to 6.0 min.", "r²SCAN+rVV10 single point with band energies, 4 runs: from 6 s (10 atoms, 108 k-points, bands at 35 k-points) to 2.7 min (90 atoms, 1 k-point, bands at 11 k-points) on 16 vCPUs, summing to 3.1 min.", "r²SCAN+rVV10 single point with band energies, 2 runs (10 atoms, 9 k-points, bands at 9 k-points): 8 to 9 s each on 4 vCPUs (AMD EPYC).", "The learned potential PET-MAD, relaxations of the shaken end members, with the choice of their supercell (90 atoms): 55 s on 4 vCPUs (AMD EPYC).", "HSE06 single point with band energies, 4 runs (10 atoms, bands at 9 k-points): from 33 s (60 k-points) to 44 s (9 k-points) on 16 vCPUs (AMD EPYC), summing to 2.7 min.", "icet and the learned potential PET-MAD, search for a special quasirandom structure, and its relaxation to start DFT from (90 atoms): 86 s on 4 vCPUs (AMD EPYC).", "r²SCAN+rVV10+SOC single point with band energies, 2 runs (10 atoms, 9 k-points, bands at 9 k-points): 10 s each on 16 vCPUs (AMD EPYC).", "HSE06 single point with unfolded bands (90 atoms, 1 k-point, bands at 8 k-points): 2.5 h on 32 vCPUs (AMD EPYC).", "Together these used 85 vCPU-hours and 7 s of an H100.", "Of these, the runs added for a random alloy's supercell (methods run: r²SCAN+rVV10, a learned potential, HSE06, r²SCAN+rVV10+SOC) used 85 vCPU-hours.", "A calculation may also rest on runs that weren't added for it.", "Its runs, timed or not, include those on its pure end members."]}}